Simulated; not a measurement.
{"formula": "KNa3TcO5", "space_group": "C2/m", "property": "relaxed structure and formation energy", "method": {"name": "r²SCAN", "program": "dft", "known_error": "On oxides and halides in our tests, it missed measured formation enthalpies by 0.07 eV per atom and volumes by 1% on average. Its competing phases and elements may have used any of our builds. Put on one zero, their energies agreed within 0.13 meV per atom in nine of ten, but about one magnetic run in fifty ended in another state."}, "notes": ["A learned potential took the relaxation's first steps, and DFT finished it. No distortion of lower symmetry was looked for, except any that an order of spins or orbitals brings, so the crystal may be unstable against one.", "The hull is built from a list of measured and predicted phases of these elements, in the same method. Most of those were relaxed by a learned potential and then loosely by DFT, which in a few left the potential's cell as it was.", "In our tests the cohesive energies of 22 transition metals missed by 0.4 eV per atom on average, and a compound carries its elements' errors in proportion.", "The density takes Tc's mass number as 98.", "A label such as Na1 counts that element's sites, in the structure's order.", "The formation energy is relative to bcc K, bcc Na, hcp Tc and O₂ molecules.", "Our list of phases has no other structure of this formula, so none was compared.", "Technetium has no stable isotope, so this crystal is radioactive.", "Its gap is called direct or indirect in the zone of the magnetic cell, which is twice as large as the crystal's primitive cell and folds its bands.", "r²SCAN can choose the wrong magnetic order, or give one to a crystal that really has none."], "caution": "Some of these results are doubtful; see the notes after them.", "values": {"formation_energy_eV_per_atom": -1.782, "energy_above_hull_meV_per_atom": 0, "cohesive_energy_eV_per_atom": 4.24, "band_gap_eV": 0.42, "gap_is_direct": false, "least_direct_gap_eV": 0.47, "density_g_per_cm3": 3.29, "volume_Å3_per_atom": 14.42, "magnetic_order": "antiferromagnetic", "kind_of_order_is_decided_in_this_method": true, "net_moment_μB_per_formula_unit": 0.0, "dimensions_of_bonding": 3, "is_polar": false, "nearest_neighbours_Å": {"Tc–O": 1.77, "Na–O": 2.24, "K–O": 2.8}, "neighbours": {"K": "8 O at 2.80 to 2.95 Å [distorted KO₈ cube]", "Na1": "5 O at 2.30 to 2.60 Å [NaO₅ trigonal bipyramid]", "Na2": "5 O at 2.24 to 2.36 Å [distorted NaO₅ trigonal bipyramid]", "Tc": "5 O (1 at 1.77, 2 at 1.85 and 2 at 1.92 Å) [TcO₅ trigonal bipyramid]", "O1": "1 Tc at 1.92 Å, 3 Na (2 at 2.24 and 1 at 2.60 Å) and 2 K at 2.80 Å", "O2": "1 Tc at 1.77 Å, 1 Na at 2.30 Å and 4 K (2 at 2.89 and 2 at 2.95 Å)", "O3": "1 Tc at 1.92 Å, 3 Na (2 at 2.27 and 1 at 2.49 Å) and 2 K at 2.88 Å", "O4": "1 Tc at 1.85 Å and 4 Na (2 at 2.28, 1 at 2.33 and 1 at 2.36 Å)"}, "shortest_distances_of_other_pairs_Å": {"Na–Na": 2.97, "Na–Tc": 3.18, "K–Na": 3.35, "K–Tc": 3.55, "K–K": 3.71}, "lowest_mixture_of_other_formulas": [{"formula": "Na4TcO5", "space_group": "P-1", "share_of_atoms": 0.75, "formation_energy_eV_per_atom": -1.772, "structure_is_by_analogy": true}, {"formula": "K4TcO5", "space_group": "I4", "share_of_atoms": 0.25, "formation_energy_eV_per_atom": -1.722, "structure_is_from": "Alexandria"}], "energy_above_that_mixture_meV_per_atom": -23}, "structure": {"cell": {"a": 8.924, "b": 7.449, "c": 8.945, "beta": 103.99}, "sites": [["K", "4g", 0, 0.2491, 0], ["Na", "4i", 0.3129, 0, 0.2343], ["Na", "8j", 0.0967, 0.2432, 0.3864], ["Tc", "4i", 0.1936, 0, 0.7656], ["O", "4i", 0.023, 0, 0.2391], ["O", "4i", 0.2474, 0, 0.969], ["O", "4i", 0.4048, 0, 0.7498], ["O", "8j", 0.1649, 0.2135, 0.6572]], "relaxed_in": "r²SCAN", "before_relaxation": {"source": "a guess, made by putting other elements into another crystal's structure, and relaxing or resizing it with learned potentials", "space_group": "C2/m", "cell": {"a": 8.949, "b": 7.415, "c": 8.994, "beta": 103.99}, "sites": [["K", "4g", 0, 0.2469, 0], ["Na", "4i", 0.3167, 0, 0.2268], ["Na", "8j", 0.0965, 0.2425, 0.3862], ["Tc", "4i", 0.1933, 0, 0.76], ["O", "4i", 0.019, 0, 0.2395], ["O", "4i", 0.2475, 0, 0.9649], ["O", "4i", 0.4033, 0, 0.7493], ["O", "8j", 0.1656, 0.2165, 0.657]]}}, "notes_on_the_results": {"notes": ["Through its 5 O, Na1 shares edges with 4 Na, and corners with 2 Na (Na–O–Na 108°) and 5 Tc. Through its 5 O, Na2 shares edges with 4 Na and 2 Tc, and corners with 5 Na (Na–O–Na 108 to 156°) and 1 Tc. Through its 5 O, Tc shares edges with 4 Na, and corners with 7 Na. That count leaves out K.", "The relaxed crystal is itself among the listed phases, one built by analogy with a form of KNa₃MoO₅.", "Without a U, the gap in r²SCAN of a compound with moments on an open d shell can be several times too narrow."]}, "run_times": {"relaxation_and_ground_state": ["The learned potential PET-MAD, first guess at the structure, which DFT may not use (20 atoms): 10 s on 4 vCPUs (Intel Xeon).", "r²SCAN single point, 2 runs (20 atoms): 13 s (75 k-points, light settings) and 18 s (30 k-points, spin-polarised) on 4 vCPUs.", "r²SCAN single point, 20 runs (spin-polarised): from 6 s (20 atoms, 72 k-points, light settings) to 43 s (40 atoms, 180 k-points) on 16 vCPUs, summing to 5.5 min.", "r²SCAN relaxation (20 atoms, 147 k-points, spin-polarised, 6 steps): 17 s on 16 vCPUs (AMD EPYC).", "r²SCAN single point with band energies, 2 runs (40 atoms, 180 k-points, spin-polarised): 72 s (bands at 65 k-points) and 74 s (bands at 16 k-points) on 16 vCPUs.", "Together these used 2.2 vCPU-hours."]}}